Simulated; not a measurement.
{"formula": "CeRhGe", "space_group": "Pnma", "property": "plasma frequency and Fermi velocity", "method": {"name": "r²SCAN", "program": "The DFT code and BoltzTraP2 26.3.1", "known_error": "In our tests on 28 metals, its plasma frequencies missed the measured ones by 13% in the median and were mostly too high, most of all in the magnets Fe and FeSn, at 1.7 and 2.6 times the measured."}, "notes": ["BoltzTraP2 interpolated the bands from 400 irreducible k-points. The sums over the Fermi surface are at 300 K, without spin–orbit coupling. The plasma frequency is Drude's, unscreened. All electrons are taken to have one mean free path λ, which isn't calculated. Correlations that make electrons heavier are left out.", "These are the figures of the magnetic order that is given, and can change much with that order.", "Where Ce's 4f states lie at the Fermi level, their correlation can make the real velocity and plasma frequency far lower.", "The remaining notes are on the crystal's structure and ground state.", "A real form can lie above another if it is made at high pressure or temperature. DFT can also misrank two forms, as r²SCAN puts rutile above anatase, and hcp Co above bcc.", "r²SCAN leaves the 4f electron of trivalent Ce at the Fermi level, which can make an insulator a metal. A partly filled 4f shell has several states in r²SCAN, and a calculation can end in one that is up to 0.1 eV per atom above the lowest.", "r²SCAN can give a metal moments that are too large, or that the real one lacks, and can choose the wrong order."], "caution": "The crystal's structure or ground state is in some doubt; see the notes after the results.", "values": {"plasma_frequency_eV": 0.77, "rms_fermi_velocity_1e5_m_per_s": 1.19, "resistivity_times_mean_free_path_1e-16_ohm_m2": 117, "lowest_plasma_frequency_eV": 0.63, "highest_plasma_frequency_eV": 0.96, "resistivity_times_mean_free_path_along_best_axis_1e-16_ohm_m2": 92.1, "resistivity_times_mean_free_path_along_worst_axis_1e-16_ohm_m2": 145}, "structure": {"cell": {"a": 7.481, "b": 4.453, "c": 7.023}, "sites": [["Ce", "4c", 0.0147, 0.25, 0.1724], ["Rh", "4c", 0.3657, 0.25, 0.9318], ["Ge", "4c", 0.1982, 0.25, 0.6122]], "relaxed_in": "r²SCAN", "starting_structure": "a measured one from the Crystallography Open Database"}, "ground_state": {"method": "r²SCAN", "program": "dft", "energy_above_hull_meV_per_atom": 25, "magnetic_order": "antiferromagnetic", "kind_of_order_is_decided_in_this_method": false}, "notes_on_the_results": {"notes": ["The plasma frequency is 0.96 eV along c, 0.68 along b and 0.63 along a, with a root mean square of 0.77. On their own k-mesh, these sums have 0.31 states per eV and atom at the Fermi level.", "The resistivity times λ is 92.1 × 10⁻¹⁶ Ω m² along c, 126 along b and 145 along a, with a harmonic mean of 117.", "The remaining notes are on the crystal's structure and ground state.", "Started from a learned potential's guess instead, DFT relaxes the crystal into another form, with space group Pnma and 19.77 Å³ per atom, which is 3 meV per atom lower.", "The crystal lies 25 meV per atom above another structure of this formula, one from Alexandria in space group Pmmn."]}, "run_times": {"this_property": ["r²SCAN single point with band energies, 5 runs (12 atoms, 400 k-points, spin-polarised): from 5.5 min (bands at 69 k-points) to 7.8 min (bands at 400 k-points) on 16 vCPUs (AMD EPYC), summing to 33 min.", "BoltzTraP2, band interpolation and Boltzmann transport, 3 runs (12 atoms, 16 bands): from 5 s (69 irreducible k-points) to 7 s (400 irreducible k-points) on 4 vCPUs (AMD EPYC), summing to 17 s.", "Together these used 8.8 vCPU-hours."]}}